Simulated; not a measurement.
{"formula": "CaLaCuSi3", "space_group": "Fmmm", "property": "orbital make-up of the electronic states", "method": {"name": "r²SCAN, with Löwdin's projections of the states", "program": "our DFT code", "known_error": "In our tests on 61 crystals, our DFT code and VASP agreed within 0.05 eV on a centre and 1 point on a share nine times in ten, but another choice of orbitals often changes a share by 10 to 60% of itself, and typically moves a centre by 0.1 eV, or by 0.3 for an early metal's d and 0.7 for a metal's p."}, "notes": ["Our DFT code projects the states on free atoms' orbitals, made orthogonal by Löwdin's method, and our own script averages over energy, so counts and shares are approximate.", "A shell's centre is the mean energy of the middle 80% of its filled states, over all its element's atoms, and its marks are the means around their 10% and 90% points. Its count includes its share of the bonds, so a formally empty shell has one too.", "Energies are from the Fermi level, and states are counted down to −12 eV, or −17 for La 5d and Si 3p. A shell may have gaps between its marks, so its centre is a mean and needn't be a level. Weight in a distant band can pull a mark far out, and the centre too.", "Densities of states are of both spins, and are converged to about 5%, except beside narrow peaks and in dips. Those at the Fermi level are averaged over about 0.1 eV, so beside a steep edge they take in its tail.", "The rest of the states lies in shells that aren't named, such as most elements' outer s, or in no orbital, as between the atoms. Most metals' empty p shells aren't projected on, so their neighbours' counts and shares take in part of that weight.", "The empty d shell of Ca is projected on for the shares, and not for the counts.", "The d shells of Ca and La are wide enough to take in part of the neighbours' states, so their weight in the filled states and at the Fermi level can be too high.", "The f shell of La is empty in the free atom, so its count is mixed in from other states, and its weight in the filled states and at the Fermi level depends much on the projection."], "structure": {"cell": {"a": 8.122, "b": 8.827, "c": 14.026}, "sites": [["Ca", "8h", 0, 0.2452, 0], ["La", "8f", 0.25, 0.25, 0.25], ["Cu", "8i", 0, 0, 0.3349], ["Si", "8i", 0, 0, 0.1684], ["Si", "16n", 0.245, 0, 0.4158]], "relaxed_in": "r²SCAN", "starting_structure": "a calculated one from the Open Quantum Materials Database"}, "values": {"filled_shells": {"La 5d": {"electrons_per_atom": 2.3, "centre_eV": -2.32, "lower_mark_eV": -7.3, "upper_mark_eV": -0.2}, "La 4f": {"electrons_per_atom": 0.1, "centre_eV": -2.15, "lower_mark_eV": -5.5, "upper_mark_eV": -0.4}, "Cu 3d": {"electrons_per_atom": 9.7, "centre_eV": -3.65, "lower_mark_eV": -4.4, "upper_mark_eV": -2.7}, "Si 3p": {"electrons_per_atom": 3.2, "centre_eV": -3.09, "lower_mark_eV": -7.0, "upper_mark_eV": -0.9}}, "states_at_the_fermi_level_per_eV_per_atom": 0.42, "mean_states_per_eV_per_atom_in_ranges_from_the_fermi_level": {"−1.5 to 0 eV": 0.42, "−0.3 to 0 eV": 0.42, "0 to 0.3 eV": 0.32, "0 to 1.5 eV": 0.36}, "shares_at_the_fermi_level_percent": {"La 5d": 44, "Si 3p": 26, "Ca 3d": 13, "Cu 3d": 4, "La 4f": 2, "the rest": 10}, "states_at_the_fermi_level_per_eV_per_atom_of_its_element": {"Ca 3d": 0.34, "La 5d": 1.13, "La 4f": 0.056, "Cu 3d": 0.11, "Si 3p": 0.22}}, "ground_state": {"method": "r²SCAN", "program": "our DFT code", "energy_above_hull_meV_per_atom": 27, "magnetic_order": "none"}, "notes_on_the_results": {"notes": ["Within 1.5 eV of the Fermi level the density of states, per eV and atom and averaged over about 0.1 eV, is highest (0.79) at the upper end of that range. Within 1.5 eV of the Fermi level it is lowest (0.26) at −0.50 eV.", "The remaining notes are on the crystal's structure and ground state.", "Another structure of this formula, one from OQMD in space group Fmmm too but with its atoms arranged differently, lies 25 meV per atom below the crystal."]}, "run_times": {"this_property": ["Our DFT code, r²SCAN single point with density of states, 2 runs (12 atoms, 7×7×7 k-mesh, 12×12×12 k-mesh for the density of states): 35 to 40 s each on 16 vCPUs (AMD EPYC).", "Of these, the runs added for the analysis of the shells (methods run: r²SCAN) used 11 vCPU-minutes.", "Of these, the runs added for the analysis of the Fermi level (methods run: r²SCAN) used 9.3 vCPU-minutes.", "A calculation may also rest on runs that weren't added for it."]}}